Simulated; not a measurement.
{"formula": "Ba2Pt6BSb", "space_group": "R-3m", "property": "Bader charges", "method": {"name": "r²SCAN, with Bader's analysis of the density", "program": "our DFT code", "known_error": "In our tests on over 100 crystals, our DFT code's and VASP's mean charges of an element differed by 0.01 e in the median, and by about 0.3 e at most, in perchlorates, where our DFT code's match a calculation with all the electrons."}, "notes": ["A Bader charge is not an oxidation state: in a salt it's usually smaller, and in an alloy it also counts how the atoms share the space.", "Our own script averages the atoms' charges, and gives any maximum of the density on a bond between two like atoms of a non-metal or metalloid to those atoms.", "Electrons between the atoms, as in an electride, count as an atom's unless the density has a maximum there.", "The values leave out spin–orbit coupling."], "values": {"mean_charges_e": {"Ba": 1.34, "Pt": -0.56, "B": 0.26, "Sb": 0.44}, "mean_basin_volumes_Å3": {"Ba": 23.9, "Pt": 21.7, "B": 6.4, "Sb": 20.3}}, "structure": {"cell": {"a": 6.172, "c": 18.611}, "sites": [["Ba", "6c", 0, 0, 0.2167], ["Pt", "18h", 0.1525, 0.8475, 0.6137], ["B", "3a", 0, 0, 0], ["Sb", "3b", 0, 0, 0.5]], "relaxed_in": "r²SCAN", "starting_structure": "a calculated one from the Alexandria database"}, "ground_state": {"method": "r²SCAN", "program": "our DFT code", "energy_above_hull_meV_per_atom": 50, "magnetic_order": "none"}, "run_times": {"this_property": ["Our DFT code, r²SCAN single point with Bader charges (10 atoms, 448 k-points): 38 s on 4 vCPUs (AMD EPYC)."]}}